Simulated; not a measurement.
{"formula": "SrGaTeO5", "space_group": "C2/c", "property": "optical response and colour of a metal", "method": {"name": "r²SCAN", "program": "dft", "known_error": "In our tests on 21 metals, its reflectance near 633 nm missed the measured one by 4 percentage points in the median, but by 19 to 28 in copper, TiN and AuAl₂, and in an earlier test by 38 in VN."}, "notes": ["The spectrum is that of independent particles, without local fields or spin–orbit coupling. The free electrons' damping isn't calculated, but taken as 0.1 eV. The transitions between bands are smeared by 0.1 eV, and their lifetimes, which would smooth peaks and dips, are left out.", "A reflectance is a flat surface's at normal incidence, and the colour is that of its mirror reflection in daylight. They and ε are means over polarisations. The film is free-standing and has that mean ε, and the sunlight is AM1.5G. The sphere is far smaller than the wavelength, and a value for a range is a mean over photon energy. The dip is the lowest clear local minimum from 390 to 750 nm, and its place is only rough."], "caution": "Some of these results are doubtful; see the notes after them.", "values": {"unscreened_plasma_energy_of_free_electrons_eV": null, "polarisation_of_plasmon_and_onset": "none, as they are those of the mean ε", "lowest_plasmon_eV": null, "interband_onset_eV": null, "reflectance_percent": {"450 nm": 13, "550 nm": 10, "633 nm": 8, "650 nm": 7}, "permittivity_at_633_nm": {"ε1": 3.1, "ε2": 0.1}, "dip_in_reflectance": {"wavelength_nm": 670, "reflectance_percent": 7}, "interband_ε2": {"0.5 eV": 13, "0.75 eV": 3.0, "1 eV": 1.2, "1.25 eV": 0.69, "1.5 eV": 0.49, "2 eV": 0.06, "3 eV": 0.14, "5 eV": 1.1}, "colour_CIELAB": {"L*": 37, "a*": -1, "b*": -10, "C*": 10}, "sunlight_absorbed_by_an_opaque_piece_percent": 79, "daylight_through_a_10_nm_film_percent": 97, "width_of_hyperbolic_range_eV": 0.97, "absorption_of_a_small_sphere_in_water_um2_per_um3": {"400 to 700 nm": 0.33, "700 to 1350 nm": 12}, "mean_interband_ε2_from_800_to_2500_nm": 2.6}, "structure": {"cell": {"a": 6.968, "b": 9.372, "c": 7.594, "beta": 114.24}, "sites": [["Sr", "4e", 0, 0.3333, 0.25], ["Ga", "4e", 0, 0.6873, 0.25], ["Te", "4a", 0, 0, 0], ["O", "4e", 0, 0.0645, 0.25], ["O", "8f", 0.1003, 0.204, 0.6021], ["O", "8f", 0.1925, 0.4405, 0.9185]], "relaxed_in": "r²SCAN", "starting_structure": "a calculated one from the Alexandria database"}, "ground_state": {"method": "r²SCAN", "program": "dft", "energy_above_hull_meV_per_atom": 115, "magnetic_order": "none"}, "notes_on_the_results": {"notes": ["In this method it is a semimetal, whose few free carriers depend on how the Fermi level is smeared. Their plasma energy comes out about 1.4 eV (2.1 at 5° from c, 0.9 along b and 0.7 nearly perpendicular to the bc plane), which is too rough to count as a value, and the plasmon gets none either.", "Up to 8 eV, the mean ε₂ of the transitions between bands has a local peak of 4.0 at 3.5 eV. It is already over 1 at 0.3 eV, the lowest energy that is looked at, so no onset is given. But it falls under 1 higher up. Counting only energies below 5 eV, it stays there longest from 1.07 eV, and that stretch ends at 3.17 eV.", "At 633 nm, by axis, ε is 1.3 + 0.09i at 5° from c, 3.8 + 0.10i along b and 4.3 + 0.12i nearly perpendicular to the bc plane. Depending on the polarisation, the reflectance runs from 0 to 12%, a contrast of 12 points.", "Between 0.5 and 5 eV, a small sphere of it in water absorbs with its most prominent peak at 1.25 eV, where its cross-section for each volume is 54 μm² per μm³ and ε is −3.4 + 0.82i for the polarisation that absorbs most. The sphere's plasmon needs ε₁ near −3.5 and a small ε₂.", "From 0.64 eV to 1.61 eV the crystal is hyperbolic: ε₁ is negative for one polarisation and positive for another, and in both larger in size than ε₂. The loss matters least at 1.16 eV, where ε is −4.7 + 1.1i at 3° from c and 3.5 + 0.51i nearly perpendicular to the bc plane. Its lower end is set by the positive ε₁, and just beyond it ε is 2.1 + 2.2i perpendicular to the bc plane. Its upper end is set by the negative ε₁, and just beyond it ε is −0.23 + 0.23i at 4° from c.", "The remaining notes are on the crystal's structure and ground state.", "By the formula's charges, its Te has a partly filled s shell, so in the real crystal those ions may split into two valences and open a gap. In our tests BaBiO₃, SrBiO₃ and BiO₂ were metals with one Bi site, but had gaps in lower forms with two."]}, "run_times": {"this_property": ["r²SCAN single point with independent-particle optics (16 atoms, 288 k-points, 72-point k-mesh for the optics, 150 bands, k·p interpolation between the k-points): 34 s on 16 vCPUs (AMD EPYC)."]}}